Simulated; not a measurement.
{"formula": "Ba6Ge2Br3Cl", "space_group": "C2/m", "property": "Bader charges", "method": {"name": "r²SCAN+rVV10, with Bader's analysis of the density", "program": "our DFT code", "known_error": "In our tests on over 100 crystals, our DFT code's and VASP's mean charges of an element differed by 0.01 e in the median, and by about 0.3 e at most, in perchlorates, where our DFT code's match a calculation with all the electrons."}, "notes": ["A Bader charge is not an oxidation state: in a salt it's usually smaller, and in an alloy it also counts how the atoms share the space.", "Our own script averages the atoms' charges, and gives any maximum of the density on a bond between two like atoms of a non-metal or metalloid to those atoms.", "Electrons between the atoms, as in an electride, count as an atom's unless the density has a maximum there."], "caution": "The crystal's structure or ground state is in some doubt; see the notes after the results.", "values": {"mean_charges_e": {"Ba": 1.29, "Ge": -2.08, "Br": -0.89, "Cl": -0.9}, "mean_basin_volumes_Å3": {"Ba": 31.6, "Ge": 50.7, "Br": 43.5, "Cl": 35.4}}, "structure": {"cell": {"a": 20.831, "b": 4.789, "c": 9.431, "beta": 103.88}, "sites": [["Ba", "4i", 0.1686, 0, 0.596], ["Ba", "4i", 0.1735, 0, 0.0614], ["Ba", "4i", 0.4908, 0, 0.2556], ["Ge", "4i", 0.3403, 0, 0.1862], ["Br", "2a", 0, 0, 0], ["Br", "4i", 0.3396, 0, 0.6763], ["Cl", "2c", 0, 0, 0.5]], "relaxed_in": "r²SCAN+rVV10", "starting_structure": "a calculated one from the Alexandria database"}, "ground_state": {"method": "r²SCAN+rVV10", "program": "our DFT code", "energy_above_hull_meV_per_atom": 49, "magnetic_order": "none"}, "notes_on_the_results": {"notes": ["The remaining notes are on the crystal's structure and ground state.", "The ground state's bands, in r²SCAN+rVV10, touch or overlap only slightly, and that functional can close a real gap."]}, "run_times": {"this_property": ["Our DFT code, r²SCAN+rVV10 single point with Bader charges (12 atoms, 240 k-points): 28 s on 16 vCPUs (Intel Xeon)."]}}